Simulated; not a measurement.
{"fragment": "CHCHNH", "formula": "C2H3N", "face": "NiAl(110)", "about": "Part of a network of reactions for the thermal atomic layer deposition of NiAl on itself. The slab was cut from the crystal at rev-vdW-DF2's lattice (a = 2.881 Å), and is 6.2 Å thick, with its lowest 50% of atoms held and Al and Ni outermost. In rev-vdW-DF2 it had the lowest surface energy of 8 endings of 5 low-index faces that aren't polar, each in its smallest cell, at chemical potentials midway between those of the film's equilibria with its two neighbouring solids. In rev-vdW-DF2's tests of this slab with Cl, CO and an adatom, a finer k-mesh than the energies' moved an energy of adsorption by up to 0.02 eV (1.2%), a wider cell (where the site was the same) by 0.01 eV (1.1%), and more held layers by 0.04 eV (2.9%), where the percentages are of those energies' mean size.", "method": "Plane-wave PAW DFT. rev-vdW-DF2 made the structures and vibrations, from starts that learned potentials proposed, and r²SCAN+rVV10, optB88-vdW and RPBE are single points on those structures. optB88-vdW is close kin to rev-vdW-DF2, so their agreement shows little, and RPBE has no dispersion, so it binds large fragments too weakly. A star marks what is adsorbed. Each fragment is alone in its cell on a clean face, where a film that grows is crowded and rough. Energies are electronic, with no zero-point energy unless they say so. The slab is Al32Ni32, with its lowest 32 atoms held, in a cell of 0.94 nm² by 22.5 Å, with a dipole correction. Its k-mesh is 2×2 shifted for structures and 3×3 for energies, which are extrapolated from a Gaussian smearing of 0.2 eV. Each energy had a search for lower electronic states. rev-vdW-DF2's also tested for a magnet, and the other methods have spin only where it found one. Free molecules and solids were relaxed in rev-vdW-DF2 too, in cells and meshes of their own, and each method has one cutoff for them and the slab. Atoms count as bonded within 1.22 times the sum of their covalent radii plus 0.1 Å, and hollows of different stacking aren't told apart. Wavenumbers are with the slab held still, so by the reduced mass the stretch of a bond to one of its atoms is too low, by up to about half where that atom is much the lighter.", "search": "The learned potential PET-MAD relaxed 112 starts, which were made by docking it at random sites. It then tried 64 changes to the lowest. Another learned potential relaxed 144 more starts. DFT relaxed 5 of the proposed structures.", "known_errors": ["Against 9 binding energies of H, O and small molecules on Ru, Rh and Ir, derived from measurements, the mean absolute error was 0.33 eV (29% of the mean size) in rev-vdW-DF2, 0.49 (43%) in r²SCAN+rVV10, 0.33 (29%) in optB88-vdW and 0.29 (25%) in RPBE. In rev-vdW-DF2, all of them were too strong. RPBE's error is mostly that of NH₃ and two alkanes, which it binds too weakly or not at all. In rev-vdW-DF2, 7 differences between them of over 0.2 eV (0.61 on average) were 25% off, and 100% had the right sign. So rev-vdW-DF2 missed our pass mark (0.2 eV and 25%, with differences under 50% off and 85% right in sign). Trends between faces are barely tested. No measured case had a halogen, a precursor or a large ligand, or was on Mo or a compound.", "A random 75 early fragments were searched again, about three times as hard and from another seed. In rev-vdW-DF2 that found a state over 0.1 eV lower (3% of a mean formation energy) in 6 of them, by at most 0.8 eV. The larger ones among them had had about 50 to 65 starts on PET-MAD, where later ones have 112."], "first_starts_that_became_something_else_on_PET-MAD": {"CH2CNH*": 1, "cyclo[CHCHNH]*": 1}, "formation_energy_eV": {"reaction": "2 CH4(g) + NH3(g) → CHCHNH* + 4 H2(g)", "rev-vdW-DF2": 2.3, "r²SCAN+rVV10": 2.54, "optB88-vdW": 2.21, "RPBE": 3.32, "range": "1.11 eV, 43% of their mean size (0.33 eV without RPBE)", "signs": "agree"}, "in_rev-vdW-DF2": {"bonded": "C to 1 Al and 1 Ni; N to 1 Al", "bonds_to_the_slab_Å": {"C1–Ni(s)": [2.0], "C1–Al(s)": [2.09], "N5–Al(s)": [1.91]}, "own_bonds_Å": {"C1–H2": 1.1, "C1–C3": 1.41, "C3–H4": 1.1, "C3–N5": 1.33, "N5–H6": 1.02}, "bader_charge_e": -1.2, "bader_charges_e": {"C1": -0.73, "H2": 0.01, "C3": 0.52, "H4": 0.04, "N5": -1.41, "H6": 0.37}, "work_function_eV": {"clean": 4.89, "with_it": 4.23}, "d_band_centre_of_the_bonded_atoms_when_clean_eV": -1.53, "largest_move_of_a_slab_atom_Å": 0.19, "poses_and_their_eV_above_it_on_the_structures_mesh": [["C to 1 Al and 1 Ni; N to 1 Al", 0.0], ["C to 1 Al and 1 Ni; C to 1 Ni; N to 1 Al and 1 Ni", 0.08], ["C to 1 Al and 1 Ni; N to 1 Al and 1 Ni", 0.09], ["C to 1 Al and 2 Ni; N to 1 Al", 0.17]], "structure_Å": "C1 0.00 0.00 1.57; H2 0.07 0.94 2.13; C3 0.01 -1.13 2.42; H4 0.19 -0.99 3.49; N5 -0.15 -2.37 1.96; H6 -0.02 -3.12 2.63; Al(s) 1.44 -0.21 0.08; Ni(s) -1.10 -0.06 -0.10; Al(s) -0.31 -2.64 0.08"}, "run_times": ["a search for a fragment's poses with the learned potential PET-MAD (70 atoms): 456 s on 16 vCPUs (AMD EPYC).", "relaxations with a learned potential, and not DFT (70 atoms): 20 s on one shared H100.", "rev-vdW-DF2 relaxation of a slab, 6 runs (64 to 70 atoms): 23 to 128 s each on 16 vCPUs (AMD EPYC).", "rev-vdW-DF2 single point on a slab, with a search for lower electronic states, 4 runs (64 to 70 atoms): 11 to 321 s each on 16 vCPUs (AMD EPYC).", "r²SCAN+rVV10 single point on a slab, with a search for lower electronic states, 2 runs (64 to 70 atoms): 71 to 113 s each on 16 vCPUs (AMD EPYC).", "optB88-vdW single point on a slab, with a search for lower electronic states, 2 runs (64 to 70 atoms): 18 to 59 s each on 16 vCPUs (AMD EPYC).", "RPBE single point on a slab, with a search for lower electronic states, 2 runs (64 to 70 atoms): 17 to 41 s each on 16 vCPUs (AMD EPYC).", "rev-vdW-DF2 force constants of an adsorbate by finite differences in the DFT code (70 atoms): 477 s on 16 vCPUs (AMD EPYC)."]}